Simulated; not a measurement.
{"property": "core-level binding energies and their shifts (XPS)", "surface": "bare Ir(111)", "species": "GeCl4 (germanium tetrachloride), after a reaction on the surface. It is split into Cl3Ge (bonded to the surface's Ir) and Cl (bonded to the surface's Ir). Within the adsorbate 1 Ge–Cl bond opened.", "structure_from": "r²SCAN+rVV10 in our DFT code relaxed it, after a search with a learned potential. That search was for the whole adsorbate and met this product on the way, so other products may lie lower, and the barrier to it wasn't calculated. In that functional it lies at -2.82 eV from the clean slab and the free adsorbate.", "series": ["Core levels of the products of the adsorption of the compounds MCl4 on bare Ir(111), changing the central atom M", "Core levels of the products of the adsorption of GeCl4 on the close-packed faces of bare metals, changing the metal"], "slab": "The slab was cut from the bulk crystal, with 4 atomic layers. The lowest 2 are held at the bulk's places. Here its cell has 64 Ir, Ge and 4 Cl in all, on 1.02 nm², which makes 0.98 of the added species per nm².", "definition": "A binding energy is the energy that takes one electron out of that atom's core shell, with the other electrons relaxed and the nuclei held, as in the main line of an X-ray photoelectron spectrum (XPS). It counts from the Fermi level. For a shift from a gas, the clean face's work function is added. A shift is this line less the other, so that a positive one is a higher binding energy. Its initial-state part is the change in the depth of the shell's Kohn–Sham level without a hole, and its final-state part is the rest, which is negative where the hole is better screened. Satellites, multiplets and vibrations are left out.", "method": "Plane-wave PAW DFT in VASP 6.6.1, in r²SCAN, RPBE and PBEsol, all on that one structure, with a cutoff of 450 eV, real-space projectors, Gaussian smearing of 0.15 eV, a shifted 3×3 mesh, and the Coulomb kernel cut off across the vacuum. The PAW files are Ir, Ge_d and Cl_GW. Each energy is the difference of two self-consistent total energies, with and without the hole (ΔSCF). The hole is spherical and has no spin, and the rest of the core is frozen. The runs have no spin. The electron goes to the Fermi level. Our own classical correction, for a charge and its mirror image with the calculated dipole, takes out the repulsion of the hole's periodic images. Ge's 3d shell is in the valence, so a hole in its 3p shell stands in for one in 3d. Charges are Bader's, from critic2, and count the hole's own. They're only a rough guide to a shift, since a hole makes its atom's basin swell, and the border between two atoms of one element moves easily. So a species' gain of Bader electrons overstates what the hole draws from the slab, most of all where its atom is bonded to the surface. A bond here is a distance within about 0.4 Å of the sum of two covalent radii.", "scale": "The calculation gives only differences, so each functional is made to match one measured line of each element, which no shift depends on: Ge 3d5/2 at 36.85 eV in GeH4 gas (our estimate from the unresolved doublet's 36.9 eV in Perry and Jolly, 1973, on a later calibration); Cl 2p3/2 at 207.39 eV in HCl gas (as given by Beach, 1985); Ir 4f7/2 at 60.8 eV from the Fermi level in iridium (as given by the X-Ray Data Booklet).", "known_errors": "Our lab check was on faces of metals, clean and with atoms or small molecules. r²SCAN missed 19 measured shifts of the substrate's own top atoms by 0.07 eV on average, or 20% of their mean size (RPBE by 0.06 eV and PBEsol by 0.06 eV), and by 0.1 at most, and had the right sign in 15 of the 15 of 0.2 eV or more. It missed 34 binding energies by 0.20 eV on average, or 0.05% (RPBE by 0.26 eV and PBEsol by 0.27 eV), and by 0.7 at most. In a change of those from one species or surface to another it missed by 0.29 eV, or 23% of the changes' mean size. That met our own marks. It had no case like this one, with such a species on this sort of substrate, so these values' errors may be larger. On the molecules by which we chose the PAW files, r²SCAN's shifts differed on average from those of all-electron PySCF, whose whole core relaxes, by 0.04 eV for Ge (1%; 5 molecules; 0.10 eV in the final-state part alone) and 0.09 eV for Cl (3%; 7 molecules; 0.03 eV in the final-state part alone). No all-electron calculation has tested the frozen core of Ir. In tests on Al, Cu or Ru, a line moved by 0.02 eV on average and 0.07 at most with the holes twice as far apart, at the same coverage (6 holes, in PBEsol); by 0.01 eV on average and 0.02 at most with a finer k-mesh (6 holes, in PBEsol); by 0.04 eV on average and 0.14 at most with a cutoff of 600 eV and exact projectors (6 holes, in r²SCAN). At the top of a tall species the holes' distance moved one by 0.11 eV. No thicker slab of a metal was tested. No shift of a surface species from a free molecule was checked against measurements, and such a one also has the error of the face's vacuum level. The lines are for this coverage, and include the field of the species in the other cells. In three PBEsol tests outside metals, a quarter of the coverage moved a line by 0.14 to 0.37 eV, or 14 to 27% of the species' change to the vacuum level. A line also depends on its structure: bonds 0.02 Å shorter moved one molecule's Hf 4f by 0.22 eV.", "substrate": {"about": "Its own lines are of a hole in a supercell of 64 atoms of the bulk crystal, at the slab's calculated lattice. The scales' crystals have lattices of their own, so even a pure metal's line can differ a little from the one that sets its scale.", "binding_energy_eV": {"Ir 4f7/2": {"r²SCAN": 60.81, "RPBE": 60.81, "PBEsol": 60.81}}, "clean_face's_work_function_eV": {"r²SCAN": 5.56, "RPBE": 5.35, "PBEsol": 5.64}, "work_function_with_the_species_in_r²SCAN_eV": 5.33}, "lines": [{"line": "Ge 3d5/2", "atom": "Ge1", "which_is": "Ge in Cl3Ge, bonded to 3 Cl, and to Ir of the surface", "atoms_like_it_with_itself": 1, "bond_lengths_ang": {"Cl": [2.14, 2.29, 2.3], "surface Ir": [2.34]}, "height_over_the_clean_face's_outermost_heavy_atom_ang": 2.3, "binding_energy_eV": {"r²SCAN": 30.49, "RPBE": 30.49, "PBEsol": 30.43}, "shifts": [{"from": "free GeCl4's Ge bonded to 4 Cl", "eV": {"r²SCAN": -3.36, "RPBE": -3.38, "PBEsol": -3.18}, "initial-state_part_in_r²SCAN_eV": -0.58, "final-state_part_in_r²SCAN_eV": -2.78}], "in_r²SCAN": {"bader_charge_without_and_with_the_hole_e": [1.35, 1.25], "species'_gain_of_bader_electrons_with_the_hole": 0.91, "correction_for_the_hole's_images_already_included_eV": 0.0}}, {"line": "Cl 2p3/2", "atom": "Cl2", "which_is": "Cl, bonded to 3 Ir of the surface", "atoms_like_it_with_itself": 1, "bond_lengths_ang": {"surface Ir": [2.48, 2.49, 2.5]}, "height_over_the_clean_face's_outermost_heavy_atom_ang": 1.9, "binding_energy_eV": {"r²SCAN": 198.76, "RPBE": 198.84, "PBEsol": 198.89}, "shifts": [{"from": "free GeCl4's Cl bonded to Ge", "eV": {"r²SCAN": -2.2, "RPBE": -2.22, "PBEsol": -1.97}, "initial-state_part_in_r²SCAN_eV": 1.23, "final-state_part_in_r²SCAN_eV": -3.43}], "in_r²SCAN": {"bader_charge_without_and_with_the_hole_e": [-0.36, 0.01], "species'_gain_of_bader_electrons_with_the_hole": 0.67, "correction_for_the_hole's_images_already_included_eV": 0.0}}, {"line": "Cl 2p3/2", "atom": "Cl3", "which_is": "Cl in Cl3Ge, bonded to Ge, and to Ir of the surface", "atoms_like_it_with_itself": 2, "bond_lengths_ang": {"Ge": [2.29], "surface Ir": [2.53]}, "height_over_the_clean_face's_outermost_heavy_atom_ang": 2.6, "binding_energy_eV": {"r²SCAN": 198.57, "RPBE": 198.59, "PBEsol": 198.6}, "shifts": [{"from": "free GeCl4's Cl bonded to Ge", "eV": {"r²SCAN": -2.39, "RPBE": -2.47, "PBEsol": -2.26}, "initial-state_part_in_r²SCAN_eV": 0.54, "final-state_part_in_r²SCAN_eV": -2.93}], "in_r²SCAN": {"bader_charge_without_and_with_the_hole_e": [-0.47, 0.02], "species'_gain_of_bader_electrons_with_the_hole": 0.65, "correction_for_the_hole's_images_already_included_eV": -0.02}}, {"line": "Cl 2p3/2", "atom": "Cl4", "which_is": "Cl in Cl3Ge, bonded to Ge", "atoms_like_it_with_itself": 1, "bond_lengths_ang": {"Ge": [2.14]}, "height_over_the_clean_face's_outermost_heavy_atom_ang": 4.2, "doubt": "The hole draws much of an electron from the slab, although it lies over 4 Å above the surface. That state may be weak in a spectrum, whose main line would then lie higher.", "binding_energy_eV": {"r²SCAN": 198.65, "RPBE": 198.66, "PBEsol": 198.63}, "shifts": [{"from": "free GeCl4's Cl bonded to Ge", "eV": {"r²SCAN": -2.31, "RPBE": -2.4, "PBEsol": -2.23}, "initial-state_part_in_r²SCAN_eV": 0.04, "final-state_part_in_r²SCAN_eV": -2.35}], "in_r²SCAN": {"bader_charge_without_and_with_the_hole_e": [-0.5, 0.06], "species'_gain_of_bader_electrons_with_the_hole": 0.74, "correction_for_the_hole's_images_already_included_eV": -0.09}}, {"line": "Ir 4f7/2", "atom": "Ir5", "which_is": "surface Ir bonded to 9 Ir, and to Cl of the species", "atoms_like_it_with_itself": 5, "bond_lengths_ang": {"Ir": "2.64 to 2.80", "species Cl": [2.49]}, "height_over_the_clean_face's_outermost_heavy_atom_ang": 0.0, "binding_energy_eV": {"r²SCAN": 60.48, "RPBE": 60.49, "PBEsol": 60.5}, "shifts": [{"from": "the substrate's own line", "eV": {"r²SCAN": -0.33, "RPBE": -0.32, "PBEsol": -0.3}, "initial-state_part_in_r²SCAN_eV": -0.34, "final-state_part_in_r²SCAN_eV": 0.01}], "in_r²SCAN": {"bader_charge_without_and_with_the_hole_e": [0.05, -0.1], "range_of_the_like_atoms'_initial-state_shifts_from_this_one_eV": [-0.09, 0.06], "correction_for_the_hole's_images_already_included_eV": 0.0}}, {"line": "Ir 4f7/2", "atom": "Ir6", "which_is": "surface Ir bonded to 9 Ir, and to Ge of the species", "atoms_like_it_with_itself": 1, "bond_lengths_ang": {"Ir": "2.70 to 2.79", "species Ge": [2.34]}, "height_over_the_clean_face's_outermost_heavy_atom_ang": 0.1, "binding_energy_eV": {"r²SCAN": 60.64, "RPBE": 60.62, "PBEsol": 60.62}, "shifts": [{"from": "the substrate's own line", "eV": {"r²SCAN": -0.17, "RPBE": -0.19, "PBEsol": -0.19}, "initial-state_part_in_r²SCAN_eV": -0.35, "final-state_part_in_r²SCAN_eV": 0.18}], "in_r²SCAN": {"bader_charge_without_and_with_the_hole_e": [-0.24, -0.38], "correction_for_the_hole's_images_already_included_eV": 0.0}}], "agreement_of_the_functionals": {"shifts_whose_sign_they_agree_on": 6, "shifts_whose_sign_they_disagree_on": 0, "their_mean_span": "0.14 eV, or 8% of the shifts' mean size"}, "clean_face's_top_atoms'_binding_energies_in_r²SCAN_eV": ["Ir bonded to 9 Ir, 0.0 Å deep: 60.34", "Ir bonded to 12 Ir, 2.2 Å deep: 60.96"], "structure": {"about": "In Å, with z along the outward normal. The atoms with lines are numbered, and the rest of the species and the slab's nearest atoms follow.", "cell_ang": [[10.844, 0.0, 0.0], [-5.422, 9.391, 0.0], [0.0, 0.0, 21.0]], "atoms": ["Ge1 0.00 0.00 0.00", "Cl2 -3.24 -2.84 -0.42", "Cl3 2.19 0.63 0.22", "Cl4 -0.88 0.46 1.90", "Ir5 -3.23 -4.45 -2.32", "Ir6 -0.54 0.32 -2.25", "Cl 0.59 -2.22 0.21", "Ir -1.88 -2.05 -2.34", "Ir -4.64 -2.03 -2.32", "Ir 0.85 -2.10 -2.28", "Ir 2.23 0.32 -2.29", "Ir -3.24 -5.94 -4.49", "Ir -4.60 -6.71 -2.36", "Ir -1.86 -6.74 -2.36", "Ir -1.89 2.66 -2.35", "Ir -4.59 -3.61 -4.52", "Ir -3.25 0.33 -2.35", "Ir -1.88 -3.61 -4.52", "Ir -0.54 -1.27 -4.46", "Ir -1.87 1.07 -4.51", "Ir -0.50 -4.44 -2.37", "Ir 0.83 1.08 -4.50", "Ir -5.98 -4.41 -2.35"]}, "run_times": ["the ground state of a slab in VASP, in PBEsol and then RPBE and then r²SCAN (69 atoms): 3,299 s on 16 vCPUs (AMD EPYC).", "a core hole of a slab in VASP, in PBEsol and then RPBE and then r²SCAN, 6 runs (69 atoms): 1,568 to 2,791 s each on 16 vCPUs (AMD EPYC, Intel Xeon)."]}